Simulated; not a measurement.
{"formula": "CeCo5P3", "space_group": "Pnma", "property": "a calculation that gave no result", "of": {"calculation": "magnetocrystalline anisotropy", "settings": {"functional": "r2SCAN", "self-consistent": false}}, "method": {"name": "magnetocrystalline anisotropy, for the crystal as relaxed in r²SCAN", "program": "dft"}, "notes": ["The remaining notes are on the crystal's structure and ground state.", "r²SCAN leaves the 4f electron of trivalent Ce at the Fermi level, which can make an insulator a metal. A partly filled 4f shell has several states in r²SCAN, and a calculation can end in one that is up to 0.1 eV per atom above the lowest.", "r²SCAN's large moments can open a gap in a chalcogenide or pnictide of Fe, Co or Ni that is really a metal, as FeSe is, though a real gap may also be over twice as wide.", "r²SCAN can choose the wrong magnetic order, or give one to a crystal that really has none."], "structure": {"cell": {"a": 11.687, "b": 3.707, "c": 10.293}, "sites": [["Ce", "4c", 0.2009, 0.25, 0.0825], ["Co", "4c", 0.1744, 0.25, 0.7793], ["Co", "4c", 0.1976, 0.25, 0.3844], ["Co", "4c", 0.4328, 0.25, 0.9684], ["Co", "4c", 0.4867, 0.25, 0.5928], ["Co", "4c", 0.4919, 0.25, 0.2099], ["P", "4c", 0.1117, 0.25, 0.5813], ["P", "4c", 0.3657, 0.25, 0.7768], ["P", "4c", 0.3937, 0.25, 0.3935]], "relaxed_in": "r²SCAN", "starting_structure": "a calculated one from the Materials Project"}, "ground_state": {"method": "r²SCAN", "program": "dft", "energy_above_hull_meV_per_atom": 0, "magnetic_order": "antiferromagnetic"}, "notes_on_the_results": {"notes": ["The anisotropy is not settled, since the spins' response to spin–orbit coupling comes out unstable. An unstable response may be the method's fault, or the calculated collinear order may be no minimum."]}, "run_times": {"this_calculation": ["r²SCAN single point with force-theorem magnetic anisotropy, stopped by an error, 2 runs (36 atoms, 108 k-points, spin-polarised): 19 to 25 min each on 16 vCPUs (Intel Xeon).", "r²SCAN single point with force-theorem magnetic anisotropy, stopped by an error (36 atoms, 108 k-points, spin-polarised): 22 min on 32 vCPUs (Intel Xeon).", "Together these used 23 vCPU-hours."]}}